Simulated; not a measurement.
{"material": "amorphous SiO₂/largely crystalline HfO₂ with an oxide layer of 75% Dy and 25% Nb", "family": "dipole layers between amorphous silica and largely crystalline hafnia", "design": {"dopant": "Dy", "codopant": "Nb", "share": 25}, "added_cations_1e14_per_cm2": {"Dy": 5.44, "Nb": 1.81}, "method": "Learned potentials made this structure. NEP89 quenched the two films, and PET-MAD relaxed them, and then, with every mass set to 25 u, melted the middle of the stack at 5000 K, held it at 3200 K for 4.5 ps, cooled it to 1400 K in 9 ps and then to 100 K, and relaxed it. r²SCAN in our DFT code at 500 eV (PAW, Γ point, dipole correction) then relaxed it for up to 12 steps, towards 0.12 eV/Å. Atoms tagged 0 stayed where the potentials put them, and those tagged 2 moved as one body. The undoped stacks' and crystalline oxides' values were calculated beforehand in our DFT code, with the same PAW files. A threshold shift is the vacuum step of a blank, which is the same stack with a layer of HfO₂, less this stack's. The learned potential is poor for open 4f shells, so it melted Y in place of Dy, and only the DFT relaxation tells the two apart. There Dy is trivalent, with its 4f electrons held in the core, so their levels are left out of the gap.", "check_against_measurements": "This method missed its check: for six elements, differences between mean shifts were 0.32 V off, where 0.25 was allowed and predicting no change gives 0.44. That supports a large change's direction, and not its size. The other quantities are unchecked. Measured with Dy alone, in other stacks: about −0.25 V from a 1 nm cap, of which an unknown share reached the interface (Van Elshocht et al., Journal of Vacuum Science and Technology B 27, 209, 2009). No measured shift was compared for Nb.", "limits": "There is no silicon channel, gate metal or fixed charge, and the layer was put at the interface by hand. The potentials have no explicit long-range electrostatics. PET-MAD's energies favour large dipoles more than r²SCAN's do, so it probably exaggerates differences between layers. The slab's free faces can set its gap. The melt's height is fixed by an assumed volume for each oxide, which the added thickness mostly repeats.", "note": "This is one small glass. Its step scatters from glass to glass by 0.6 to 1.2 V, depending on the layer, so only the mean of many is a prediction. A state's shares are as our DFT code divides it among the atoms, and another division would give other shares.", "caution": "Some of these results are doubtful; see the notes after them.", "zero_of_the_shifts": "The blank only adds HfO₂ to HfO₂, which should shift nothing, yet its vacuum step lies 0.26 ± 0.05 V from that of the stack with no layer, for an unknown cause. So the zero of these shifts is unsure by about that much, and those from the blank were mostly more negative than the measured ones.", "threshold_shift_of_all_cells_V": {"mean": -0.32, "standard_error": 0.066, "cells": 128, "mean_from_the_stack_with_no_layer": -0.056}, "r2SCAN": {"vacuum_step_hafnia_less_silica_eV": -1.006, "slab_gap_eV": 3.238, "highest_filled_state_shares": {"O": 0.95, "Si": 0.0, "Hf": 0.05, "Dy": 0.0, "Nb": 0.0}, "lowest_empty_state_shares": {"O": 0.33, "Si": 0.01, "Hf": 0.01, "Dy": 0.02, "Nb": 0.63}, "threshold_shift_V": -0.616, "largest_force_left_eV_per_angstrom": 3.263, "dopants": {"Dy": {"effective_coordination_number": 5.08, "oxygen_bond_angstrom": 2.256, "share_of_its_oxygens_on_Si": 0.3, "share_of_its_oxygens_on_Hf": 0.48}, "Nb": {"effective_coordination_number": 4.77, "oxygen_bond_angstrom": 1.91, "share_of_its_oxygens_on_Si": 0.44, "share_of_its_oxygens_on_Hf": 0.22}}, "Si_O_Si_bridges": 44, "oxygens_on_one_Si": 9, "O_O_bonds": 0}, "structure_from_the_learned_potentials": {"cell_angstrom": [10.5, 10.5, 29.0], "elements": "O Si O Si O O O Si Si Si Si O O O O O O O Si O O O O O O O O Si Si O O O Si Si Si Si O O O O O Si O Si Si O O Si O O O Si Si Si O O Si O O O O O O O O O O Si Si O O Si O O O O Hf O Hf O Hf O O O O O O O Hf O O O O Hf O Hf Hf Hf Hf Hf O O O O O O O O Hf Hf O O O O O O O O Hf Hf O O Hf O Hf O O Hf O Hf O Hf O O Hf O Hf O Hf Hf O Hf O O O O O O Dy O Dy O O Dy Nb Dy O O O Dy Nb Dy O O O O", "tags": "1110001101110111100011001101110100101100111100011110000000010000010000011221121111111212211212212211222212111121112221121222222221121121221211221111111111111111111111", "positions_angstrom": [[7.594, 5.589, 12.89], [3.676, 1.712, 13.079], [6.393, 2.403, 9.829], [8.991, 2.382, 6.309], [5.299, 9.043, 7.209], [9.316, 6.219, 5.223], [0.951, 8.64, 12.169], [9.104, 1.56, 11.415], [4.609, 7.704, 7.792], [1.583, 2.982, 11.094], [6.239, 2.625, 11.434], [2.48, 1.596, 10.621], [9.418, 9.768, 7.571], [0.053, 2.283, 11.301], [7.3, 5.502, 10.027], [1.393, 6.849, 10.182], [3.978, 5.449, 9.675], [3.86, 3.095, 8.097], [1.38, 1.75, 6.668], [6.755, 5.609, 5.216], [9.899, 6.563, 11.784], [4.746, 7.851, 9.365], [10.026, 8.776, 5.222], [5.055, 3.831, 5.957], [5.81, 4.146, 11.703], [8.686, 1.122, 9.907], [8.08, 2.36, 7.663], [4.273, 6.821, 10.522], [0.325, 5.714, 10.709], [8.678, 8.529, 13.625], [10.437, 7.407, 7.421], [7.775, 2.391, 12.006], [5.292, 5.45, 5.89], [2.692, 6.386, 6.24], [2.498, 0.627, 9.334], [8.342, 5.941, 8.849], [5.578, 6.711, 11.552], [9.79, 5.401, 9.498], [0.071, 2.704, 6.582], [8.96, 0.892, 5.605], [1.977, 3.893, 9.693], [8.107, 10.096, 13.461], [0.951, 4.559, 11.739], [1.176, 8.457, 10.553], [9.948, 10.167, 6.073], [8.339, 5.241, 7.408], [8.464, 3.611, 5.39], [7.474, 1.564, 8.937], [9.166, 0.277, 12.399], [1.984, 9.663, 9.85], [5.007, 1.756, 12.105], [4.161, 2.634, 6.575], [5.199, 0.071, 7.724], [8.218, 5.172, 5.789], [0.951, 0.298, 6.07], [2.693, 2.35, 5.903], [10.4, 7.28, 5.79], [2.547, 5.174, 7.334], [3.906, 0.121, 8.702], [10.204, 8.705, 9.858], [8.208, 7.57, 8.69], [5.4, 6.366, 7.256], [3.919, 6.022, 5.206], [6.625, 0.3, 8.431], [1.715, 1.569, 8.232], [2.428, 2.792, 12.669], [4.995, 1.237, 6.597], [9.597, 8.398, 8.421], [3.162, 4.442, 8.661], [3.12, 7.67, 7.134], [1.366, 6.71, 5.389], [6.712, 5.502, 11.57], [2.877, 3.35, 19.659], [1.863, 9.845, 23.79], [1.864, 6.347, 23.794], [0.234, 8.267, 18.052], [4.476, 4.625, 19.469], [1.862, 2.844, 23.79], [1.36, 2.968, 18.464], [0.151, 6.43, 20.202], [4.143, 1.082, 19.654], [3.474, 6.271, 18.57], [2.938, 9.55, 19.53], [5.354, 6.384, 20.25], [5.297, 0.924, 17.918], [4.268, 4.597, 21.78], [6.342, 4.796, 18.516], [9.518, 4.602, 21.779], [3.014, 8.095, 23.365], [5.42, 9.888, 20.087], [8.17, 9.904, 19.97], [9.522, 8.094, 21.781], [2.569, 8.616, 16.833], [3.01, 1.095, 23.362], [6.789, 1.097, 21.977], [9.403, 8.11, 19.616], [0.428, 9.845, 22.26], [5.679, 6.346, 22.264], [4.216, 7.916, 19.587], [6.767, 9.846, 18.503], [9.515, 1.101, 21.778], [1.543, 4.597, 21.976], [9.554, 9.849, 23.728], [9.552, 2.849, 23.73], [8.252, 6.362, 19.49], [9.556, 6.346, 23.736], [2.648, 1.222, 18.28], [0.239, 9.959, 20.015], [3.572, 2.06, 16.457], [9.456, 4.776, 19.702], [6.793, 4.598, 21.974], [8.264, 3.041, 19.355], [0.155, 2.796, 20.14], [5.461, 8.14, 18.009], [4.264, 1.096, 21.78], [7.115, 6.346, 23.793], [4.305, 9.848, 23.738], [2.206, 0.488, 15.876], [6.591, 2.806, 18.051], [8.26, 1.097, 23.362], [1.927, 3.119, 16.458], [4.305, 6.344, 23.733], [8.264, 8.096, 23.364], [1.548, 8.096, 21.974], [3.011, 4.594, 23.364], [7.112, 2.848, 23.791], [6.795, 8.095, 21.976], [5.675, 2.848, 22.264], [7.114, 9.845, 23.791], [9.258, 1.171, 19.626], [9.848, 3.415, 14.873], [5.676, 9.845, 22.265], [7.436, 3.153, 16.3], [7.88, 0.987, 17.971], [0.425, 2.847, 22.261], [0.074, 1.198, 17.984], [8.262, 4.597, 23.364], [1.539, 1.096, 21.973], [1.436, 9.908, 18.281], [0.427, 6.348, 22.264], [5.443, 2.685, 20.049], [7.101, 6.534, 17.674], [4.27, 8.102, 21.783], [4.302, 2.846, 23.732], [6.617, 9.896, 12.93], [8.748, 6.006, 16.693], [10.291, 6.09, 14.433], [4.056, 2.286, 14.564], [1.244, 4.197, 14.302], [2.215, 5.748, 15.608], [4.765, 8.924, 12.663], [8.025, 8.392, 17.959], [4.556, 3.406, 17.567], [8.087, 4.907, 14.901], [10.22, 7.62, 13.271], [9.129, 1.762, 16.088], [3.969, 8.291, 14.612], [0.24, 4.628, 18.125], [3.309, 0.096, 13.329], [4.01, 6.74, 16.332], [2.439, 9.363, 15.039], [0.426, 6.513, 16.669], [3.359, 7.721, 11.482], [8.306, 0.292, 14.888], [6.085, 6.106, 16.002], [0.803, 8.537, 14.794]]}, "structure_after_r2SCAN": {"cell_angstrom": [10.5, 10.5, 29.0], "elements": "O Si O Si O O O Si Si Si Si O O O O O O O Si O O O O O O O O Si Si O O O Si Si Si Si O O O O O Si O Si Si O O Si O O O Si Si Si O O Si O O O O O O O O O O Si Si O O Si O O O O Hf O Hf O Hf O O O O O O O Hf O O O O Hf O Hf Hf Hf Hf Hf O O O O O O O O Hf Hf O O O O O O O O Hf Hf O O Hf O Hf O O Hf O Hf O Hf O O Hf O Hf O Hf Hf O Hf O O O O O O Dy O Dy O O Dy Nb Dy O O O Dy Nb Dy O O O O", "tags": "1110001101110111100011001101110100101100111100011110000000010000010000011221121111111212211212212211222212111121112221121222222221121121221211221111111111111111111111", "positions_angstrom": [[7.724, 5.585, 12.706], [3.707, 1.953, 12.74], [6.484, 2.483, 9.723], [8.991, 2.382, 6.309], [5.299, 9.043, 7.209], [9.316, 6.219, 5.223], [1.064, 8.821, 12.08], [9.146, 1.564, 11.37], [4.609, 7.704, 7.792], [1.554, 3.078, 11.006], [6.299, 2.624, 11.317], [2.47, 1.625, 10.603], [9.418, 9.768, 7.571], [0.063, 2.336, 11.248], [7.259, 5.438, 9.939], [1.404, 6.907, 10.116], [3.978, 5.436, 9.669], [3.86, 3.095, 8.097], [1.38, 1.75, 6.668], [6.755, 5.609, 5.216], [9.965, 6.785, 11.784], [4.762, 7.856, 9.368], [10.026, 8.776, 5.222], [5.055, 3.831, 5.957], [5.826, 4.1, 11.69], [8.717, 1.068, 9.884], [8.08, 2.36, 7.663], [4.3, 6.799, 10.525], [0.286, 5.856, 10.705], [8.552, 8.648, 13.604], [10.437, 7.407, 7.421], [7.798, 2.36, 11.939], [5.292, 5.45, 5.89], [2.692, 6.386, 6.24], [2.501, 0.659, 9.315], [8.342, 5.941, 8.849], [5.591, 6.639, 11.507], [9.775, 5.467, 9.516], [0.071, 2.704, 6.582], [8.96, 0.892, 5.605], [1.948, 3.904, 9.623], [7.961, 10.181, 13.315], [0.887, 4.663, 11.645], [1.202, 8.501, 10.492], [9.948, 10.167, 6.073], [8.339, 5.241, 7.408], [8.464, 3.611, 5.39], [7.517, 1.539, 8.911], [9.24, 0.329, 12.43], [2.029, 9.681, 9.788], [5.005, 1.664, 11.74], [4.161, 2.634, 6.575], [5.199, 0.071, 7.724], [8.218, 5.172, 5.789], [0.951, 0.298, 6.07], [2.693, 2.35, 5.903], [10.4, 7.28, 5.79], [2.547, 5.174, 7.334], [3.906, 0.121, 8.702], [10.217, 8.757, 9.838], [8.208, 7.57, 8.69], [5.4, 6.366, 7.256], [3.919, 6.022, 5.206], [6.625, 0.3, 8.431], [1.715, 1.569, 8.232], [2.524, 3.089, 12.449], [4.995, 1.237, 6.597], [9.597, 8.398, 8.421], [3.162, 4.442, 8.661], [3.12, 7.67, 7.134], [1.366, 6.71, 5.389], [6.722, 5.466, 11.496], [2.978, 4.144, 18.998], [2.038, 10.555, 23.064], [2.039, 7.057, 23.069], [0.348, 9.068, 17.392], [4.59, 5.279, 18.841], [2.037, 3.554, 23.065], [1.534, 3.596, 17.827], [0.335, 7.156, 19.385], [4.323, 1.609, 19.028], [3.631, 6.878, 17.865], [3.112, 10.23, 18.867], [5.528, 7.119, 19.499], [5.404, 1.548, 17.223], [4.443, 5.307, 21.055], [6.514, 5.369, 18.039], [9.693, 5.313, 21.054], [3.189, 8.806, 22.64], [5.616, 10.518, 19.369], [8.314, 10.578, 19.277], [9.696, 8.805, 21.056], [2.771, 8.896, 16.346], [3.186, 1.805, 22.638], [6.964, 1.808, 21.252], [9.541, 8.842, 18.968], [0.603, 10.555, 21.535], [5.854, 7.057, 21.54], [4.313, 8.569, 18.832], [6.949, 10.477, 17.773], [9.69, 1.812, 21.052], [1.718, 5.307, 21.25], [9.729, 10.559, 23.003], [9.727, 3.559, 23.005], [8.29, 7.191, 19.251], [9.731, 7.057, 23.011], [2.812, 1.913, 17.775], [0.412, 10.702, 19.36], [3.852, 2.561, 15.976], [9.55, 5.601, 18.791], [6.968, 5.308, 21.249], [8.472, 3.744, 18.651], [0.317, 3.434, 19.43], [5.601, 8.802, 17.303], [4.439, 1.806, 21.055], [7.29, 7.056, 23.068], [4.48, 10.558, 23.013], [2.405, 0.795, 15.6], [6.734, 3.439, 17.48], [8.435, 1.807, 22.637], [2.168, 3.564, 15.798], [4.48, 7.054, 23.008], [8.439, 8.806, 22.639], [1.723, 8.806, 21.249], [3.186, 5.304, 22.639], [7.287, 3.559, 23.066], [6.97, 8.805, 21.251], [5.85, 3.558, 21.539], [7.289, 10.555, 23.066], [9.43, 1.87, 18.954], [9.978, 3.828, 14.539], [5.851, 10.556, 21.54], [7.498, 3.615, 15.671], [7.99, 1.665, 17.385], [0.6, 3.557, 21.536], [0.184, 1.795, 17.262], [8.437, 5.307, 22.638], [1.714, 1.806, 21.248], [1.578, 10.615, 17.614], [0.602, 7.058, 21.539], [5.563, 3.298, 19.356], [7.201, 7.171, 17.411], [4.445, 8.812, 21.058], [4.477, 3.556, 23.007], [6.63, 9.958, 12.469], [9.013, 6.233, 17.032], [10.348, 6.539, 14.439], [4.385, 2.489, 14.102], [1.365, 4.641, 14.019], [2.479, 6.296, 15.039], [4.628, 9.481, 12.032], [8.194, 9.002, 17.31], [4.742, 4.102, 16.862], [8.313, 5.436, 14.769], [10.224, 7.977, 13.207], [9.084, 2.115, 15.456], [4.103, 8.766, 14.063], [0.698, 5.32, 17.518], [3.15, 0.42, 13.001], [4.33, 7.188, 15.666], [2.54, 9.717, 14.621], [0.914, 7.152, 16.392], [3.376, 7.722, 11.445], [7.899, 0.469, 14.7], [6.524, 6.678, 15.584], [0.794, 9.005, 14.573]]}, "notes_on_the_results": {"known_limit": "Where our DFT code holds a lanthanide's 4f shell in the core, it uses pslibrary's PAW files with an added f projector. That projector was set by agreement with VASP, so a repeat in VASP isn't wholly independent. "}, "run_times": ["melt and quench of 2 cells with the learned potential PET-MAD, 64 runs (166 atoms): 2,020 to 5,031 s each on 4 vCPUs (AMD EPYC, Intel Xeon).", "r²SCAN relaxation in our DFT code, 128 runs (166 atoms): 117 to 952 s each on 16 vCPUs (AMD EPYC, Intel Xeon).", "HSE06 single point in our DFT code, 4 runs (166 atoms): 514 to 1,185 s each on 16 vCPUs (AMD EPYC, Intel Xeon)."]}